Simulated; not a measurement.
{"formula": "CaFe2Si2", "space_group": "I4/mmm", "property": "phonon spectrum", "method": {"name": "harmonic phonons by finite displacements in r²SCAN", "program": "The DFT code for the forces and phonopy 4.13 for the interpolation, with our own scripts for the force constants and sums", "known_error": "In our tests on crystals that r²SCAN makes magnetic metals, the highest optical frequency at Γ, without any longitudinal shift, was typically 4% from the measured one and at worst 19% (12 crystals), but it gave a stable ferromagnet (hcp Co) a large imaginary mode in two programs."}, "notes": ["The force constants are from frozen waves at 14 distinct wavevectors, on a superlattice that is at least 11 Å across.", "Its magnetic state has less symmetry than its space group, as has any distortion that comes with it, which can split modes, and where it makes two kinds of one named point, the softer is listed.", "The electrons are smeared by 0.15 eV, which weakens any anomaly that comes from the Fermi surface.", "The sums over the modes are given whether or not the crystal survives to each temperature, and leave out anharmonicity, thermal expansion, the electrons' part and the spins' part.", "The k-points can move a metal's low modes far: in our tests a denser mesh raised one by half in one metal, and made a large imaginary one real in another.", "An instability that the Fermi surface causes between the calculated wavevectors could be missed, as could a weak one to a uniform strain.", "The Debye temperature is that of a Debye spectrum with the same mean frequency, and can lie far from the usual one, which rests on the sound waves.", "The dispersion's lines are in the reciprocal axes of the conventional cell, and run from Γ up to the wave that doubles the primitive cell. A point with * is interpolated, which is least sure for the lowest branches, and can make a real mode imaginary. The moments make some equivalent directions unlike. Each line is only one of those, and its indices don't say which.", "Wavevectors q are in the reciprocal axes of the conventional cell.", "The remaining notes are on the crystal's structure and ground state.", "r²SCAN puts the magnetic metals Cr, Fe and Co too low in energy beside many of their compounds, so one that has been made can seem unstable, most of all where that element is among its competing phases.", "r²SCAN can give a metal moments that are too large, or that the real one lacks, and can choose the wrong order."], "caution": "The crystal's structure or ground state is in some doubt; see the notes after the results.", "values": {"has_imaginary_modes": false, "highest_frequency_cm-1": 392, "optical_frequencies_at_gamma_cm-1": [170, 193, 207, 211, 211, 239, 331, 344, 353, 354, 357, 364], "frequencies_at_zone_boundary_cm-1": {"q = (0, 0, 1)": [116, 118, 130, 147, 166, 181, 203, 205, 237, 288, 348, 349, 353, 361, 392], "q = (1/2, 1/2, 0)": [131, 155, 175, 175, 193, 194, 199, 209, 213, 305, 314, 338, 342, 352, 371], "q = (1/2, 0, 1/2)": [131, 144, 147, 164, 173, 198, 208, 213, 232, 286, 328, 331, 342, 344, 378]}, "dispersion_cm-1": {"(ζ, 0, 0)": {"ζ = 0": [0, 0, 0, 170, 193, 207, 211, 211, 239, 331, 344, 353, 354, 357, 364], "ζ = 1/4*": [78, 86, 124, 173, 186, 193, 197, 210, 231, 320, 337, 346, 349, 358, 360], "ζ = 1/2": [134, 145, 149, 162, 173, 198, 208, 213, 225, 298, 313, 335, 344, 344, 379], "ζ = 3/4*": [121, 126, 138, 158, 167, 201, 203, 220, 232, 279, 327, 343, 347, 351, 389], "ζ = 1": [116, 118, 130, 147, 166, 181, 203, 205, 237, 288, 348, 349, 353, 361, 392]}, "(ζ, ζ, 0)": {"ζ = 0": [0, 0, 0, 170, 193, 207, 211, 211, 239, 331, 344, 353, 354, 357, 364], "ζ = 1/8*": [48, 63, 93, 169, 192, 200, 204, 211, 234, 326, 343, 348, 353, 354, 364], "ζ = 1/4": [94, 115, 144, 178, 184, 193, 211, 213, 223, 297, 331, 343, 350, 360, 366], "ζ = 3/8*": [128, 137, 160, 184, 190, 199, 206, 211, 215, 292, 318, 338, 347, 355, 371], "ζ = 1/2": [131, 155, 175, 175, 193, 194, 199, 209, 213, 305, 314, 338, 342, 352, 371]}, "(0, 0, ζ)": {"ζ = 0": [0, 0, 0, 170, 193, 207, 211, 211, 239, 331, 344, 353, 354, 357, 364], "ζ = 1/4*": [33, 35, 50, 168, 188, 207, 209, 210, 239, 321, 346, 352, 353, 358, 370], "ζ = 1/2": [66, 68, 98, 161, 176, 203, 207, 208, 238, 306, 347, 350, 353, 360, 381], "ζ = 3/4*": [97, 98, 139, 146, 160, 195, 204, 206, 237, 293, 348, 349, 353, 361, 389], "ζ = 1": [116, 118, 130, 147, 166, 181, 203, 205, 237, 288, 348, 349, 353, 361, 392]}}, "density_of_states": {"bin_width_cm-1": 20, "percent_of_modes": [0, 0, 0, 1, 2, 3, 6, 7, 9, 11, 13, 7, 0, 0, 4, 5, 8, 17, 5, 1]}, "mean_frequency_cm-1": 241, "mean_frequency_by_element_cm-1": {"Ca": 201, "Fe": 202, "Si": 300}, "debye_temperature_of_the_mean_frequency_K": 462, "widest_gap_cm-1": 40, "branch_groups": [{"branches": 9, "range_cm-1": [0, 239], "kinetic_energy_percent": {"Fe": 55, "Ca": 31, "Si": 14}}, {"branches": 6, "range_cm-1": [279, 392], "kinetic_energy_percent": {"Si": 79, "Fe": 17}}], "zero_point_energy_meV_per_atom": 44.8, "vibrational_free_energy_meV_per_atom": {"50 K": 45, "100 K": 43, "200 K": 32, "298 K": 11, "600 K": -94, "1000 K": -292}, "vibrational_entropy_J_per_K_mol_atoms": {"50 K": 1.0, "100 K": 5.6, "200 K": 16.3, "298 K": 24.6, "600 K": 40.9, "1000 K": 53.4}, "isochoric_heat_capacity_J_per_K_mol_atoms": {"50 K": 3.1, "100 K": 10.9, "200 K": 19.3, "298 K": 22.1, "600 K": 24.2, "1000 K": 24.7}, "isochoric_specific_heat_at_298_K_J_per_g_K": 0.531, "mean_on_site_force_constant_N_per_m": {"Ca": 102, "Fe": 153, "Si": 160}, "rms_displacement_along_one_axis_at_298_K_Å": {"Ca": 0.079, "Fe": 0.073, "Si": 0.075}, "rms_displacement_along_one_axis_at_0_K_Å": {"Ca": 0.047, "Fe": 0.042, "Si": 0.048}, "rms_displacement_by_axis_at_298_K_Å": {"Ca": {"c": 0.083, "perpendicular to c": 0.076}, "Fe": {"c": 0.068, "perpendicular to c": 0.075}, "Si": {"c": 0.076, "perpendicular to c": 0.074}}}, "structure": {"cell": {"a": 3.896, "c": 10.415}, "sites": [["Ca", "2a", 0, 0, 0], ["Fe", "4d", 0, 0.5, 0.25], ["Si", "4e", 0, 0, 0.3796]], "relaxed_in": "r²SCAN", "starting_structure": "a calculated one from the Materials Project"}, "ground_state": {"method": "r²SCAN", "program": "dft", "energy_above_hull_meV_per_atom": 33, "magnetic_order": "antiferromagnetic"}, "notes_on_the_results": {"notes": ["The zone's boundary is listed only where a wave doubles the cell. The softest mode there has 81% of its kinetic energy on Fe and 19% on Si, and moves the atoms mostly perpendicular to c. Fe moves furthest.", "The forces are those of its calculated antiferromagnetic order at 0 K.", "The remaining notes are on the crystal's structure and ground state.", "In its magnetic order, a distortion strains the crystal by up to 1.4% and shifts atoms by up to 0.08 Å, which is averaged out in the structure that is given."]}, "run_times": {"this_property": ["r²SCAN single point, 100 runs (spin-polarised): from 66 s (10 atoms, 768 k-points) to 6.6 min (40 atoms, 192 k-points) on 16 vCPUs (AMD EPYC), summing to 5.2 h.", "phonopy, phonon spectrum and thermal properties from given force constants (5 atoms): 4 s on 4 vCPUs (Intel Xeon).", "phonopy, phonon density of states from given force constants (5 atoms): 2 s on 4 vCPUs (AMD EPYC).", "phonopy, phonon dispersion from given force constants (5 atoms): 2 s on 4 vCPUs (Intel Xeon).", "Together these used 83 vCPU-hours."]}}